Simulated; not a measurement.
{"formula": "PbHfO3", "space_group": "Pbam", "property": "relaxed structure and ground state", "method": {"name": "r²SCAN0", "program": "dft", "in_general": "The crystal is relaxed with density functional theory in a plane-wave PAW code, using r²SCAN0, a hybrid of r²SCAN with a quarter of exact exchange, with spin. DFT starts from a learned potential's guess (PET-MAD or PET-OMat) where that lies near the starting structure, and from the starting structure too where the guess goes far. A few collinear magnetic orders are tried wherever a moment survives, and the relaxation keeps the starting symmetry unless such an order lowers it. All this is at 0 K, for perfectly ordered crystals, without zero-point energy, spin–orbit coupling, a Hubbard U or long-range dispersion forces. Here r²SCAN relaxes each crystal first and searches its magnetic orders. r²SCAN0 then relaxes it again on a coarser k-mesh, and its energy is corrected to the usual mesh by the change that r²SCAN shows between the two. In HSE06, where we tested it, that leaves an error of about 2 meV per atom in an insulator, and up to 20 in a metal. Where both functionals give a crystal no moments and a gap of over 0.15 eV, and r²SCAN shows that the coarser mesh displaces its structure, that is corrected in the same way.", "caveats": ["Spin–orbit coupling, which is left out, may narrow this gap. In our tests on 186 insulators with lead, pooled over methods from PBE and r²SCAN to hybrids and G₀W₀, it took 0.3 eV off the gap in the median, and up to 1.4."]}, "values": {"volume_Å3_per_atom": 13.96, "density_g_per_cm3": 10.32, "formation_energy_eV_per_atom": -2.768, "band_gap_eV": 4.92, "least_direct_gap_eV": 4.92, "magnetic_order": "none"}, "structure": {"cell": {"a": 5.853, "b": 11.697, "c": 8.156}, "sites": [["Pb", "4g", 0.202, 0.1312, 0], ["Pb", "4h", 0.1943, 0.125, 0.5], ["Hf", "8i", 0.2406, 0.3765, 0.2503], ["O", "4e", 0, 0, 0.2926], ["O", "4f", 0, 0.5, 0.2664], ["O", "4g", 0.2008, 0.8997, 0], ["O", "4h", 0.2244, 0.8475, 0.5], ["O", "8i", 0.0311, 0.2383, 0.2234]], "relaxed_in": "r²SCAN0", "starting_structure": "a measured one from the Crystallography Open Database", "before_relaxation": {"space_group": "Pbam", "cell": {"a": 5.84, "b": 11.706, "c": 8.175}, "sites": [["Pb", "4g", 0.2072, 0.1298, 0], ["Pb", "4h", 0.2114, 0.1232, 0.5], ["Hf", "8i", 0.2421, 0.3745, 0.2545], ["O", "4e", 0, 0, 0.2932], ["O", "4f", 0, 0.5, 0.265], ["O", "4g", 0.1996, 0.9017, 0], ["O", "4h", 0.2329, 0.8439, 0.5], ["O", "8i", 0.028, 0.241, 0.219]]}}, "measured": ["Measured at an unlisted temperature: a = 5.840 Å, b = 11.706 Å and c = 8.175 Å (Philosophical Magazine, Part A 79, 847, 1999; COD 1521291). The relaxed volume is 0.1% smaller. In the measured cell, the relaxed fractional coordinates put every atom within 0.11 Å of its measured place."], "notes_on_the_results": {"notes": ["Relaxed PbHfO₃: space group Pbam, 40 atoms in the primitive cell, 13.96 Å³ per atom, 10.32 g/cm³", "Neighbours: Pb1 has 4 O (1 at 2.39, 2 at 2.43 and 1 at 2.71 Å) [PbO₄, all to one side, with angles of 71, 81, 97 and 121°; 4 more O at 3.06 to 3.07 Å]. Pb2 has 8 O at 2.47 to 3.00 Å [1 more O at 3.25 Å]. Hf has 6 O at 2.02 to 2.18 Å [HfO₆ octahedron, angles 82 to 99°]. O1 and O4 have 2 Hf at 2.07 to 2.12 Å (158 to 161° apart) and 2 Pb at 2.47 to 2.65 Å. O2 has 2 Hf at 2.02 Å (173° apart) and 2 Pb at 3.00 Å. O3 and O5 have 2 Hf at 2.04 to 2.18 Å and 2 Pb (1 at 2.39 to 2.43 and 1 at 2.71 to 2.79 Å). The shortest Pb–Hf distance is 3.35 Å and Pb–Pb 3.71 Å.", "Formation energy: −2.768 eV per atom, from fcc Pb (space group Fm-3m), hcp Hf (space group P6_3/mmc) and O₂ molecules.", "Magnetism: no moments.", "r²SCAN had relaxed the crystal to 14.10 Å³ per atom.", "Band gap (r²SCAN0): 4.92 eV, direct, at Γ. Spin–orbit coupling, which is left out, may narrow this gap. In our tests on 186 insulators with lead, pooled over methods from PBE and r²SCAN to hybrids and G₀W₀, it took 0.3 eV off the gap in the median, and up to 1.4. On this structure r²SCAN's gap is 3.34 eV, and direct."]}, "run_times": {"this_calculation": ["The learned potential PET-MAD, first guess at the structure, which DFT may not use (40 atoms): 22 s on 4 vCPUs (AMD EPYC).", "r²SCAN single point, 2 runs (40 atoms): 17 s (8 k-points) and 2.0 min (16 k-points, spin-polarised) on 4 vCPUs (AMD EPYC).", "r²SCAN single point, 2 runs (40 atoms, 80 k-points): 18 to 41 s each on 16 vCPUs.", "r²SCAN relaxation (40 atoms, 16 k-points, 7 steps): 2.0 min on 16 vCPUs (Intel Xeon).", "r²SCAN0 relaxation (40 atoms, 8 k-points, 7 steps): 13 min on 16 vCPUs (AMD EPYC).", "r²SCAN single point with band energies (40 atoms, 16 k-points, bands at 42 k-points): 26 s on 16 vCPUs (AMD EPYC).", "r²SCAN single point with band energies (40 atoms, 16 k-points, bands at 4 k-points): 40 s on 4 vCPUs (AMD EPYC).", "r²SCAN0 single point with band energies (40 atoms, 18 k-points, bands at 1 k-point): 1.8 min on 32 vCPUs (AMD EPYC).", "Together these used 5.6 vCPU-hours."]}}